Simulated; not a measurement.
{"formula": "HgZnSe2", "space_group": "Pna2_1", "property": "point defect", "of": {"defect": "Zn on Hg's site"}, "method": {"name": "DD-RSH-CAM supercell at one k-point, with the atoms held where r²SCAN+rVV10 left them after a search in PBEsol, and corrected for its size", "program": "VASP 6.6.1, with our DFT code for the band gap and the permittivities, and pydefect 0.10.1 for the correction", "known_error": "This sort of defect wasn't checked systematically, but donors' levels deeper than 0.1 eV were 0.4 eV from measured ones on average, and anion vacancies' 0.2 eV."}, "notes": ["Charges from +2 to −2 were calculated, in a supercell of 48 atoms whose images lie 9.9 Å apart. There, at one mean-value k-point, away from Γ, VASP relaxed 17 defect structures with PBEsol, and then, with r²SCAN+rVV10, the best at each charge that the defect held. A relaxation stops, often at its first step in the second functional, once it is predicted to gain under 4 meV more in the first or 8 meV in the second, and that gain is counted. One that runs out of steps may have up to 50 meV left. The size correction (after Kumagai and Oba) uses a static permittivity of 13.9 to 15.2 by axis.", "An electron that might trap itself beside it wasn't sought. Only the nearest neighbours are listed, so longer bonds may be left out.", "The remaining notes are on the crystal's structure and ground state.", "Without spin–orbit coupling, a narrow gap in r²SCAN+rVV10 of a compound of Sb, Te, Hg or Tl can be too wide as well as too narrow."], "caution": "Some of these results are doubtful; see the notes after them.", "values": {"host_band_gap_eV": 1.46, "stable_charges": [0], "transition_levels": []}, "structure": {"cell": {"a": 7.162, "b": 8.323, "c": 6.83}, "sites": [["Hg", "4a", 0.0875, 0.1241, 0], ["Zn", "4a", 0.0788, 0.6255, 0.0027], ["Se", "4a", 0.0678, 0.6113, 0.6452], ["Se", "4a", 0.0963, 0.1387, 0.6113]], "relaxed_in": "r²SCAN+rVV10", "starting_structure": "a calculated one from the Alexandria database"}, "ground_state": {"method": "r²SCAN+rVV10", "program": "our DFT code", "energy_above_hull_meV_per_atom": 20, "magnetic_order": "none"}, "notes_on_the_results": {"notes": ["VASP then ran DD-RSH-CAM on two of the defect's structures and on the perfect cell, with the atoms held. Those are the states that were stable in r²SCAN or might become so, and the hybrid hasn't tested any other charge. The valence-band top is the perfect cell's highest level, moved by r²SCAN's step from its k-point to the true top, and the gap of 1.5 eV is DD-RSH-CAM's by our DFT code. These values leave out spin–orbit coupling, which narrows the ground state's gap by 0.10 eV. DD-RSH-CAM's share of exact exchange falls from 100% at short range to 12% at long range, which is the inverse of the crystal's electronic permittivity, and is half way between at 0.4 Å.", "The defect is neutral at every Fermi level, with no level found in the gap. No positive state was found to be stable in the gap (though the crossing (+2/0) lies only 0.28 eV inside the valence band). No negative state was found to be stable in the gap.", "Counting from the valence-band top, the study from r²SCAN+rVV10's energies, in HSE06's gap of 1.1 eV, has no level in the gap.", "At a charge of 0, it has 4 Se at 2.47 to 2.51 Å, where Hg had 4 Se at 2.66 Å.", "Another form of this crystal is 3 meV per atom lower, so this one may be unstable to a distortion that this supercell can't hold."]}, "run_times": {"this_property": ["Our DFT code, r²SCAN DFPT permittivity and Born charges with their ground state (16 atoms, 96 k-points, further k-points of its own for the field's response): 4.8 min on 16 vCPUs (Intel Xeon).", "Our DFT code, RPA@r²SCAN dielectric matrix at one q-point with its ground state (16 atoms, 2 k-points, 1,698 empty bands, 150 eV screening cutoff): 67 s on 16 vCPUs (AMD EPYC).", "Our DFT code, DD-RSH-CAM single point (16 atoms, 54 k-points): 3.2 min on 32 vCPUs (AMD EPYC).", "Our DFT code, r²SCAN single point, 2 runs (16 atoms): 31 s (36 k-points) and 46 s (96 k-points) on 4 vCPUs (AMD EPYC).", "Our DFT code, r²SCAN single point with band energies (16 atoms, 72 k-points, bands at 93 k-points): 37 s on 16 vCPUs (AMD EPYC).", "Our DFT code, r²SCAN single point with band energies, 2 runs (16 atoms, bands at 4 k-points): 30 s (54 k-points) and 61 s (72 k-points) on 4 vCPUs (AMD EPYC).", "Our DFT code, HSE06 single point (16 atoms, 54 k-points): 2.6 min on 32 vCPUs (AMD EPYC).", "Our DFT code, r²SCAN DFPT Γ-point phonons, permittivity and Born charges with their ground state (16 atoms, 96 k-points, further k-points of its own for the field's response): 5.2 min on 16 vCPUs (AMD EPYC).", "pydefect, finite-size charge corrections, 15 runs: 2 to 3 s each on 4 vCPUs, summing to 31 s.", "Its runs, timed or not, include those on the perfect crystal, and the semilocal search for the defect's structures."]}}